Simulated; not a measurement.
{"formula": "Na3TcBr8", "space_group": "C222", "property": "magnetic ground state among collinear orders", "method": {"name": "r²SCAN+rVV10", "program": "dft", "known_error": "On oxides and halides that come out as metals without a U in our tests, it told rightly whether a magnet has a net moment or is an antiferromagnet in 25 of 44, and gave moments to 32 of 38 that have no magnetic order. Its competing phases and elements may have used any of our builds. Put on one zero, their energies agreed within 0.13 meV per atom in nine of ten, but about one magnetic run in fifty ended in another state."}, "notes": ["The moments are spins alone, and a site's is that within a sphere whose radius is about 0.4 of its atom's shortest bond. That holds only a third to three quarters of a 4d or 5d ion's spin.", "A label such as Br1 counts that element's sites, in the structure's order.", "The polarisation is averaged over about 0.1 eV.", "Without a U, r²SCAN+rVV10 can turn an insulating oxide or halide with moments into a metal.", "r²SCAN+rVV10 can give a metal moments that are too large, or that the real one lacks, and can choose the wrong order."], "caution": "Some of these results are doubtful; see the notes after them.", "values": {"magnetic_order": "ferromagnetic", "kind_of_order_is_decided_in_this_method": false, "net_moment_μB_per_formula_unit": 2.81, "magnetisation_T": 0.093, "site_moments_μB": {"Tc": 2.12, "Br1": 0.05, "Br2": -0.04, "Br3": 0.03}, "spin_polarisation_at_fermi_level_percent": 37, "list_of_orders": [{"order": "parallel spins", "energy_meV_per_magnetic_atom": 0}, {"order": "spins opposed in none of the Tc–Tc pairs at 6.69 Å and half at 8.73 Å", "energy_meV_per_magnetic_atom": 1.6}, {"order": "spins opposed in none of the Tc–Tc pairs at 6.69 Å and all at 8.73 Å", "energy_meV_per_magnetic_atom": 39}, {"order": "spins opposed in all of the Tc–Tc pairs at 6.69 Å and none at 8.73 Å", "energy_meV_per_magnetic_atom": 53}]}, "structure": {"cell": {"a": 7.122, "b": 11.322, "c": 8.734}, "sites": [["Na", "2a", 0, 0, 0], ["Na", "4k", 0.25, 0.25, 0.7517], ["Tc", "2d", 0, 0, 0.5], ["Br", "4g", 0, 0.2541, 0], ["Br", "4h", 0, 0.2218, 0.5], ["Br", "8l", 0.2471, -0.0039, 0.7066]], "relaxed_in": "r²SCAN+rVV10", "starting_structure": "a calculated one from the Alexandria database"}, "ground_state": {"method": "r²SCAN+rVV10", "program": "dft", "energy_above_hull_meV_per_atom": 84}, "notes_on_the_results": {"notes": ["By their coarse meshes of k-points, the list's energies can be several meV off.", "The magnetic order is undecided, since the lowest states are too close to rank with confidence. One of them has opposed spins and no net moment, and the values are for another.", "No state is clearly lower than this one, of those found from eight collinear starts. The list's distances and energies, per Tc, are from rougher runs with fewer k-points, on the structure relaxed from parallel spins. With the full k-points, and relaxed only where that promised a gain, the best other state lies 0.8 meV per Tc lower. That is so slight that parallel spins are shown by convention. The list leaves out further states, from +53 up.", "The ground state's Fermi level lies about 0.3 eV below a gap of about 1.2 eV, with 1 hole between them for every 12 atoms. It isn't a half-metal: the minority spin has a gap of 1.37 eV, but the Fermi level lies 0.18 eV below it."]}}